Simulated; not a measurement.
{"formula": "AsS2", "space_group": "C2", "property": "infrared spectrum", "method": {"name": "r²SCAN+rVV10, from the harmonic vibrations at Γ and the Born charges, with the response to a field in r²SCAN", "program": "dft", "known_error": "In our tests of r²SCAN on 200 measured infrared and Raman lines of 41 crystals, half of the frequencies were within 1.6% and nine in ten within 7%, soft ones worst, but no intensity was compared with a measurement."}, "notes": ["By symmetry, the optical modes are 17A + 16B, seen in both Raman and infrared spectra.", "Only a few kinds of bond are examined in naming a mode's motion, so it may also stretch others.", "The lines are at their harmonic, transverse frequencies. Stability away from Γ wasn't calculated. Intensities are areas, averaged over directions and for a mole of the formula as it's written. A relative one has the largest as 100. Brackets give the direction of the field that is absorbed. Only the main shares of the kinetic energy are given.", "The remaining notes are on the crystal's structure and ground state.", "The gap in r²SCAN+rVV10 is typically 20 to 30% too narrow, by our tests."], "caution": "Some of these results are doubtful; see the notes after them.", "structure": {"cell": {"a": 14.36, "b": 4.114, "c": 11.344, "beta": 122.79}, "sites": [["As", "4c", 0.1321, 0, 0.4415], ["As", "4c", 0.1837, 0.9013, 0.0598], ["S", "4c", 0.031, 0.2404, 0.9368], ["S", "4c", 0.0848, 0.3411, 0.5635], ["S", "4c", 0.1711, 0.7656, 0.8589], ["S", "4c", 0.207, 0.3655, 0.3583]], "relaxed_in": "r²SCAN+rVV10", "starting_structure": "a calculated one from the Open Quantum Materials Database"}, "values": {"infrared_active_lines": 33, "strongest_line_cm-1": 313, "its_intensity_km_per_mol": 98.1, "total_intensity_km_per_mol": 566, "highest_polar_longitudinal_frequency_cm-1": 493, "lines": [{"frequency_cm-1": 35, "symmetry": "A (∥ b)", "relative_intensity": 0, "raman_active": true, "kinetic_energy": "As 56%, S 44%"}, {"frequency_cm-1": 36, "symmetry": "B (⊥ b)", "relative_intensity": 0, "raman_active": true, "kinetic_energy": "As 53%, S 47%"}, {"frequency_cm-1": 66, "symmetry": "B (⊥ b)", "relative_intensity": 0, "raman_active": true, "kinetic_energy": "As 57%, S 43%"}, {"frequency_cm-1": 84, "symmetry": "A (∥ b)", "relative_intensity": 0, "raman_active": true, "kinetic_energy": "As 66%, S 34%"}, {"frequency_cm-1": 95, "symmetry": "A (∥ b)", "relative_intensity": 3, "raman_active": true, "kinetic_energy": "As 68%, S 32%"}, {"frequency_cm-1": 96, "symmetry": "B (⊥ b)", "relative_intensity": 0, "raman_active": true, "kinetic_energy": "S 81%, As 19%"}, {"frequency_cm-1": 98, "symmetry": "B (⊥ b)", "relative_intensity": 0, "raman_active": true, "kinetic_energy": "S 72%, As 28%"}, {"frequency_cm-1": 113, "symmetry": "B (⊥ b)", "relative_intensity": 0, "raman_active": true, "kinetic_energy": "As 58%, S 42%"}, {"frequency_cm-1": 123, "symmetry": "B (⊥ b)", "relative_intensity": 0, "raman_active": true, "kinetic_energy": "As 50%, S 50%"}, {"frequency_cm-1": 137, "symmetry": "A (∥ b)", "relative_intensity": 4, "raman_active": true, "kinetic_energy": "S 89%"}, {"frequency_cm-1": 141, "symmetry": "A (∥ b)", "relative_intensity": 2, "raman_active": true, "kinetic_energy": "S 86%"}, {"frequency_cm-1": 161, "symmetry": "A (∥ b)", "relative_intensity": 93, "raman_active": true, "kinetic_energy": "S 59%, As 41%"}, {"frequency_cm-1": 164, "symmetry": "A (∥ b)", "relative_intensity": 0, "raman_active": true, "kinetic_energy": "S 62%, As 38%"}, {"frequency_cm-1": 186, "symmetry": "A (∥ b)", "relative_intensity": 25, "raman_active": true, "kinetic_energy": "As 65%, S 35%"}, {"frequency_cm-1": 189, "symmetry": "B (⊥ b)", "relative_intensity": 14, "raman_active": true, "kinetic_energy": "S 77%, As 23%"}, {"frequency_cm-1": 192, "symmetry": "B (⊥ b)", "relative_intensity": 28, "raman_active": true, "kinetic_energy": "S 73%, As 27%"}, {"frequency_cm-1": 193, "symmetry": "A (∥ b)", "relative_intensity": 3, "raman_active": true, "kinetic_energy": "As 66%, S 34%"}, {"frequency_cm-1": 200, "symmetry": "B (⊥ b)", "relative_intensity": 0, "raman_active": true, "kinetic_energy": "S 83%, As 17%"}, {"frequency_cm-1": 201, "symmetry": "B (⊥ b)", "relative_intensity": 2, "raman_active": true, "kinetic_energy": "S 91%"}, {"frequency_cm-1": 280, "symmetry": "A (∥ b)", "relative_intensity": 61, "raman_active": true, "kinetic_energy": "S 78%, As 22%"}, {"frequency_cm-1": 285, "symmetry": "A (∥ b)", "relative_intensity": 22, "raman_active": true, "kinetic_energy": "S 76%, As 24%"}, {"frequency_cm-1": 296, "symmetry": "B (⊥ b)", "relative_intensity": 87, "raman_active": true, "kinetic_energy": "S 76%, As 24%"}, {"frequency_cm-1": 300, "symmetry": "B (⊥ b)", "relative_intensity": 2, "raman_active": true, "kinetic_energy": "S 80%, As 20%"}, {"frequency_cm-1": 313, "symmetry": "B (⊥ b)", "relative_intensity": 100, "raman_active": true, "kinetic_energy": "S 80%, As 20%"}, {"frequency_cm-1": 317, "symmetry": "B (⊥ b)", "relative_intensity": 37, "raman_active": true, "kinetic_energy": "S 80%, As 20%"}, {"frequency_cm-1": 333, "symmetry": "A (∥ b)", "relative_intensity": 56, "raman_active": true, "kinetic_energy": "S 83%, As 17%"}, {"frequency_cm-1": 337, "symmetry": "A (∥ b)", "relative_intensity": 1, "raman_active": true, "kinetic_energy": "S 83%, As 17%"}, {"frequency_cm-1": 361, "symmetry": "A (∥ b)", "relative_intensity": 0, "raman_active": true, "kinetic_energy": "S 81%, As 19%"}, {"frequency_cm-1": 367, "symmetry": "A (∥ b)", "relative_intensity": 1, "raman_active": true, "kinetic_energy": "S 81%, As 19%"}, {"frequency_cm-1": 381, "symmetry": "B (⊥ b)", "relative_intensity": 23, "raman_active": true, "kinetic_energy": "S 67%, As 33%"}, {"frequency_cm-1": 391, "symmetry": "B (⊥ b)", "relative_intensity": 7, "raman_active": true, "kinetic_energy": "S 68%, As 32%"}, {"frequency_cm-1": 485, "symmetry": "A (∥ b)", "relative_intensity": 1, "raman_active": true, "kinetic_energy": "S 100%", "motion": "stretches S–S"}, {"frequency_cm-1": 493, "symmetry": "A (∥ b)", "relative_intensity": 1, "raman_active": true, "kinetic_energy": "S 100%", "motion": "stretches S–S"}]}, "ground_state": {"method": "r²SCAN+rVV10", "program": "dft", "energy_above_hull_meV_per_atom": 16, "magnetic_order": "none"}, "notes_on_the_results": {"notes": ["The second strongest line, at 161 cm⁻¹, is 93% as strong as the strongest, so a small error could make them change places.", "The Born charges, as means over directions and each element's atoms, are 2.19 for As and −1.10 for S. A line's dipole needn't follow from the mean Born charges, since their principal values run from 0.87 to 2.96 for As and from −2.41 to 0.08 for S."]}, "run_times": {"this_property": ["r²SCAN+rVV10 finite-difference Γ-point phonons with their ground state (12 atoms, 81 k-points): 2.6 min on 16 vCPUs (AMD EPYC).", "r²SCAN DFPT permittivity and Born charges with their ground state (12 atoms, 81 k-points, further k-points of its own for the field's response): 47 s on 16 vCPUs (AMD EPYC).", "Together these used 54 vCPU-minutes."]}}